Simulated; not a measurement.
{"formula": "Rb(HF)(H2PO4)", "space_group": "Pna2_1", "property": "lattice thermal conductivity", "of": {"temperature_K": 300}, "method": {"name": "the phonons' Boltzmann equation with three-phonon, four-phonon and isotope scattering, and wave-like tunnelling between branches, on forces from r²SCAN", "program": "The DFT code, phono3py 4.13 and FourPhonon 1.3, with our own scripts for the force constants", "known_error": "In our tests near 300 K, some in PBEsol, crystals that were too anharmonic for this method or had imaginary modes came out at 0.3 to 4 times the measured value."}, "notes": ["Wavevectors q are in the reciprocal axes of the conventional cell.", "The remaining notes are on the crystal's structure and ground state.", "The gap in r²SCAN is typically 20 to 30% too narrow, by our tests."], "caution": "Some of these results are doubtful; see the notes after them.", "structure": {"cell": {"a": 9.032, "b": 4.628, "c": 11.954}, "sites": [["Rb", "4a", 0.1544, 0.1307, 0], ["H", "4a", 0.1025, 0.8644, 0.2923], ["H", "4a", 0.1027, 0.2493, 0.595], ["H", "4a", 0.214, 0.6801, 0.7909], ["P", "4a", 0.0222, 0.4221, 0.2552], ["O", "4a", 0.0249, 0.4695, 0.6421], ["O", "4a", 0.0988, 0.6645, 0.3273], ["O", "4a", 0.1135, 0.673, 0.8292], ["O", "4a", 0.1287, 0.1684, 0.2474], ["F", "4a", 0.1579, 0.0996, 0.5492]], "relaxed_in": "r²SCAN", "starting_structure": "a measured one from the Crystallography Open Database"}, "values": {"conductivity_W_per_m_K": null}, "ground_state": {"method": "r²SCAN", "program": "dft", "energy_above_hull_meV_per_atom": 0, "magnetic_order": "none"}, "notes_on_the_results": {"notes": ["The conductivity isn't settled, since at 300 K the calculated widths of its phonons are on average 56.3% of their frequencies, counting none as over 100%, and we trust this perturbation theory only up to 8%. Without four-phonon scattering, whose calculated rates are unsure once they are so high, the mean width would be 18.2%. The fitted force constants give no imaginary phonon.", "The solution itself came to 1.54 W/(m K), as a mean over directions. That and the figures below may be far off, and count as no values. In our tests, crystals that were too anharmonic mostly came out at 0.4 to 0.9 times their measured conductivities, but CuI at 4 times. The force constants were fitted to the forces in 70 randomly displaced supercells, with Born charges found by perturbation theory with r²SCAN.", "By direction, the solution came to 1.65 W/(m K) along a, 1.79 along b and 1.18 along c.", "The heat capacity is 1.83 MJ/(m³ K). In displacements as large as classical thermal motion's, the cubic forces are 17% of the harmonic ones. The strongest bonds set that figure, which says little of a loosely held atom. Over all the modes, most of which carry little heat, the phonons' widths are on average 56.3% of their frequencies, and would be 18.2% without four-phonon scattering. Four-phonon collisions make 54% of the scattering of those that carry the heat.", "Half of the heat is carried by phonons below 221 cm⁻¹, and nine tenths below 524, in a spectrum that reaches 2919 and whose widest gap runs from 1299 to 2316. Half is carried by free paths of over 0.28 nm, in modes that hold 5.0% of the heat capacity. Half is carried by phonons that are faster than 1.9 km/s, and half by those that live longer than 0.16 ps. These medians follow whichever modes still carry the heat, so more scattering can raise them.", "By frequency, 71% of the heat is carried below 300 cm⁻¹, and from there, in steps of 100 cm⁻¹, the shares are 8, 4 and 14%, with 4% above 600. By branch, counted from the lowest at each wavevector, the first 6 carry 1, 2, 1, 1, 1 and 0%, and the other 114 together 94%.", "These are the 8 modes with the largest shares of the heat on this mesh of 105 wavevectors, each with its number of equivalent wavevectors, its frequency, speed and lifetime, and their joint share: branch 44 at q = (2/5, 1/7, 1/3), ×8, 215 cm⁻¹, 3.4 km/s, 0.20 ps, 2.6%; branch 44 at q = (1/5, 1/7, 1/3), ×8, 239 cm⁻¹, 3.0 km/s, 0.21 ps, 2.1%; branch 43 at q = (2/5, 0, 1/3), ×4, 219 cm⁻¹, 3.6 km/s, 0.24 ps, 1.7%; branch 43 at q = (1/5, 1/7, 1/3), ×8, 238 cm⁻¹, 2.9 km/s, 0.18 ps, 1.7%; branch 43 at q = (2/5, 1/7, 1/3), ×8, 214 cm⁻¹, 3.4 km/s, 0.13 ps, 1.6%; branch 42 at q = (1/5, 2/7, 1/3), ×8, 206 cm⁻¹, 3.6 km/s, 0.11 ps, 1.6%; branch 44 at q = (1/5, 1/7, 0), ×4, 240 cm⁻¹, 3.2 km/s, 0.27 ps, 1.5%; branch 43 at q = (2/5, 3/7, 1/3), ×8, 235 cm⁻¹, 2.4 km/s, 0.22 ps, 1.3%. The modes nearest Γ also stand for the longer waves that the mesh misses, so their shares, and those of the lowest frequencies, depend on the mesh. The four-phonon rates are sampled at random, so the lifetime and share of a mode that is scattered mostly that way can be far off.", "It would be 8% higher without four-phonon scattering, the same with one isotope of each element, and the same by relaxation times, which treat every collision as resisting the flow. Tunnelling between modes gives 96% of it, or 1.5 W/(m K), which is left out of the shares of the heat above. In grains of 100 nm, whose walls scatter every phonon, it is 1.54 W/(m K), or 100% as much. That includes 1.5 W/(m K) of tunnelling, which was calculated again with the walls' scattering added to the modes' widths. Of the heat in those grains, tunnelling aside, half is carried below 221 cm⁻¹ and nine tenths below 524, and the lowest three branches carry 4%. With tunnelling, the conductivity within such a grain is 1.65 W/(m K) along a, 1.79 along b and 1.18 along c. Tunnelling isn't calculated again for the mean values without four-phonon scattering and with one isotope of each element, but is held at 1.5 W/(m K).", "By the fitted force constants, the lowest optical mode at Γ is 32 cm⁻¹, with 68% of its kinetic energy on Rb, 15% on O and 13% on F; and the lowest mode of the waves that double the cell, at q = (0, 0, 1/2), is 20 cm⁻¹, with 51% of its kinetic energy on Rb, 27% on O and 12% on F. Under 40 cm⁻¹ the fit can be off by tens of cm⁻¹, and can hide a weak instability. A mode can be low because its atoms are heavy, so these shares needn't show which atom is held most loosely.", "At 300 K its phonons are strongly damped. Heat then also shifts their frequencies, which is left out, and can change the value by a third or more. The widths and the four-phonon share may be too high, and the conductivity too low, since the crystal has stiff bonds, with phonons up to 2919 cm⁻¹, and where such bonds swing, as in a molecular ion, this method can overstate four-phonon scattering. Hydrogen's zero-point motion is large, and its effect on the force constants is left out. In our test, r²SCAN gave LiH 1.5 times its measured conductivity, and NaH 3 times a pressed pellet's.", "In its harmonic spectrum, by frozen waves, a mode at Γ or on the zone's boundary is too soft, beside the calculation's noise, to be sure of its frequency or that it's real."]}, "run_times": {"this_property": ["Drawing of randomly displaced supercells: 6 s on 4 vCPUs (AMD EPYC).", "r²SCAN single point, 74 runs: from 6 s (120 atoms, 2 k-points) to 27 s (200 atoms, 4 k-points) on 16 vCPUs (AMD EPYC), summing to 17 min.", "r²SCAN DFPT permittivity and Born charges with their ground state (40 atoms, 24 k-points, further k-points of its own for the field's response): 31 s on 16 vCPUs (AMD EPYC).", "phono3py and FourPhonon, phonon Boltzmann transport with three-phonon scattering and randomly sampled four-phonon processes, after a fit of force constants to given forces (40 atoms, 105 three-phonon q-points): 16 min on 16 vCPUs (AMD EPYC).", "Together these used 9.0 vCPU-hours."]}}